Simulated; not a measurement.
{"material": "MgIn on Ge(111)", "family": "metallic compounds on silicon and germanium", "design": {"semiconductor": "Ge", "face": "(111)", "contact": "MgIn"}, "name": "MgIn on Ge(111)", "semiconductor": "Ge", "semiconductor_face": "(111)", "contact": "MgIn", "contact_structure": "relaxed from COD 1538230", "contact_space_group": "P4/mmm", "spin": "none, so any magnetic order is left out", "terminating_element": null, "segregated_element": null, "method": "Periodic cells of alternating semiconductor and contact, each with two interfaces and its own orientation of the contact, which takes the strain. The learned potential PET-MAD chose each cell's endings and arrangement. Our DFT code then relaxed all but the semiconductor's middle in r²SCAN (PAW, 480 eV). A barrier joins r²SCAN's Fermi level to the bulk's HSE06 band edges through the electrostatic potential in that middle, with spin–orbit coupling in the valence edge. It and the interface energy are means of the cell's two interfaces. The interface energy is against the bulk semiconductor and the strained contact, whose strain energy is the learned potential's, at the chemical potentials given, which are in the middle of any range that is left free, and against the pure element for any added atoms. That with no reservoir has each cell at the potentials that favour it least, of those that the two crystals allow. A relaxation has settled once its forces are under 0.12 eV/Å and the next step promises under 0.03 eV, or once they are under 0.35 eV/Å and two steps have gained under 0.03 eV.", "check_against_measurements": {"summary": "This method failed its comparison with measurements on such contacts. Against published barriers of 12 compound contacts on Si and Ge, half of them sputtered nitrides and most with one reading, it was 0.30 eV off (root mean square). The difference between two contacts was 0.36 eV off, which is worse than the 0.26 eV of predicting none, and had the right sign in only 7 of 18 pairs that differ by 0.2 eV or more. Three of the nitrides, including the worst miss, had an amorphous layer at the interface, which the calculation lacks, but it fails without them too. SiGe and interface energies are unchecked. So these values are this method's, and aren't known to be a real contact's.", "properties": {}}, "known_limit": "In the comparison with measurements, six of the seven contacts on Ge whose electron barriers were calculated under 0.35 eV measure 0.49 to 0.60 eV. So a low calculated electron barrier on Ge, or a high one for holes, is probably not a real contact's.", "notes": ["every interface is clean and at 0 K; the search lets the outer 3 to 4 Å of each crystal mix, which for a reactive metal can take up most or all of the contact, as that may be only 11 Å thick", "the search is short and can miss the lowest arrangement, and the barriers have no image lowering or band bending", "the k-mesh is shifted to leave out the zone's centre, so states at a band's very edge aren't sampled; a negative barrier means that the Fermi level lies in the band, and its size is rough", "VASP supplied the band edges' small steps from the k-mesh to the true extrema, and the spin–orbit shift"], "caution": "Some of these results are doubtful; see the notes after them.", "electron_barrier_eV": 0.61, "hole_barrier_eV": 0.04, "hse06_band_gap_eV": 0.65, "interface_energy_J_per_m2": 0.47, "interface_energy_with_no_reservoir_J_per_m2": 0.53, "values_are": "means over the cells", "cells_without_a_result": 0, "barrier_standard_error_eV": 0.07, "barrier_standard_error_is": "from the 0.14 eV by which such a contact's cells usually scatter", "chemical_potentials_against_the_elements_eV": {"Ge": 0.0, "Mg": -0.14, "In": -0.14}, "cells": [{"contact_face": "(111)", "contact_strains_percent": [-2.3, -4.7], "area_angstrom2": 83.7, "formula": "Ge98In24Mg30", "electron_barrier_eV": 0.65, "hole_barrier_eV": 0.01, "interface_energy_J_per_m2": 0.47, "k_mesh": [4, 4, 1], "largest_force_eV_per_angstrom": 0.028, "relaxation_settled": true, "thickest_mixed_layer_angstrom": 0.5, "contact_atoms": 54, "contact_atoms_over_3.6_angstrom_from_the_semiconductors": 38, "structure_from_the_learned_potential": {"lattice_angstrom": [[-8.027, 0.0, 0.0], [2.007, -10.427, 0.0], [-2.529, 2.846, 41.794]], "species": ["In", "In", "In", "In", "Mg", "Mg", "Mg", "Mg", "In", "In", "In", "In", "Mg", "Mg", "Mg", "Ge", "Mg", "Mg", "Ge", "Ge", "Ge", "Ge", "Ge", "Ge", "Ge", "Ge", "Ge", "Ge", "Ge", "Ge", "Ge", "Ge", "Ge", "Ge", "Ge", "Ge", "Ge", "Ge", "Ge", "Ge", "Ge", "Ge", "Ge", "Ge", "Ge", "Ge", "Ge", "Ge", "Ge", "Ge", "Ge", "Ge", "Ge", "Ge", "Ge", "Ge", "Ge", "Ge", "Ge", "Ge", "Ge", "Ge", "Ge", "Ge", "Ge", "Ge", "Ge", "Ge", "Ge", "Ge", "Ge", "Ge", "Ge", "Ge", "Ge", "Ge", "Ge", "Ge", "Ge", "Ge", "Ge", "Ge", "Ge", "Ge", "Ge", "Ge", "Ge", "Ge", "Ge", "Ge", "Ge", "Ge", "Ge", "Ge", "Ge", "Ge", "Ge", "Ge", "Ge", "Ge", "Ge", "Ge", "Ge", "Ge", "Ge", "Ge", "Ge", "Ge", "Ge", "Ge", "Ge", "Ge", "Ge", "Ge", "Mg", "Mg", "Ge", "Mg", "Mg", "Mg", "In", "In", "In", "In", "Mg", "Mg", "Mg", "Mg", "In", "In", "In", "In", "Mg", "Mg", "Mg", "Mg", "In", "In", "In", "In", "Mg", "Mg", "Mg", "Mg", "In", "In", "In", "In", "Mg", "Mg", "Mg", "Mg"], "cartesian_positions_angstrom": [[-2.282, -9.08, -17.831], [-3.223, -3.89, -17.776], [-6.77, -6.443, -17.754], [-7.796, -1.225, -17.647], [-0.455, -4.044, -16.761], [0.44, -9.224, -16.694], [-4.862, -1.524, -16.702], [-3.796, -6.745, -16.654], [-4.535, -9.558, -15.707], [-5.539, -4.388, -15.682], [-2.094, -1.693, -15.507], [-1.408, -7.526, -14.832], [-6.22, -7.151, -14.614], [-2.738, -4.587, -14.555], [-7.083, -2.092, -14.524], [0.041, -5.041, -14.294], [-2.219, -10.518, -13.951], [1.147, -9.971, -13.828], [-3.959, -4.639, -12.144], [-1.974, -8.128, -12.066], [-6.077, -1.186, -12.054], [-2.045, -1.153, -12.0], [-6.024, -8.072, -11.999], [0.03, -4.652, -11.86], [-3.971, -6.933, -11.176], [-5.933, -3.488, -11.135], [-2.022, -3.476, -11.108], [-4.048, -0.004, -11.042], [-6.022, -10.41, -11.04], [-0.0, -6.993, -11.036], [-4.001, -6.942, -8.68], [-5.992, -3.494, -8.653], [-1.988, -3.459, -8.635], [0.001, 0.006, -8.582], [-4.04, -0.005, -8.579], [-0.01, -6.956, -8.589], [-6.007, -5.805, -7.799], [0.029, -2.326, -7.796], [-2.014, -5.781, -7.794], [-4.021, -9.237, -7.782], [-4.005, -2.332, -7.785], [-0.013, -9.272, -7.778], [0.0, -2.317, -5.325], [0.0, -9.268, -5.325], [-4.013, -2.317, -5.325], [-4.013, -9.268, -5.325], [-6.02, -5.793, -5.325], [-2.007, -5.793, -5.325], [-6.02, -1.158, -4.506], [-6.02, -8.11, -4.506], [-2.007, -1.158, -4.506], [-2.007, -8.11, -4.506], [-4.013, -4.634, -4.506], [0.0, -4.634, -4.506], [-6.02, -1.158, -2.048], [-6.02, -8.11, -2.048], [-2.007, -1.158, -2.048], [-2.007, -8.11, -2.048], [-4.013, -4.634, -2.048], [0.0, -4.634, -2.048], [-4.013, 0.0, -1.229], [-4.013, -6.951, -1.229], [0.0, 0.0, -1.229], [0.0, -6.951, -1.229], [-2.007, -3.476, -1.229], [-6.02, -3.476, -1.229], [-4.013, 0.0, 1.229], [-4.013, -6.951, 1.229], [0.0, 0.0, 1.229], [0.0, -6.951, 1.229], [-2.007, -3.476, 1.229], [-6.02, -3.476, 1.229], [0.0, -9.268, 2.048], [-2.007, -5.793, 2.048], [-4.013, -9.268, 2.048], [-6.02, -5.793, 2.048], [0.0, -2.317, 2.048], [-4.013, -2.317, 2.048], [0.0, -9.268, 4.506], [-2.007, -5.793, 4.506], [-4.013, -9.268, 4.506], [-6.02, -5.793, 4.506], [0.0, -2.317, 4.506], [-4.013, -2.317, 4.506], [-6.02, -8.11, 5.325], [0.0, -4.634, 5.325], [-2.007, -8.11, 5.325], [-4.013, -4.634, 5.325], [-6.02, -1.158, 5.325], [-2.007, -1.158, 5.325], [0.013, -4.631, 7.778], [-6.027, -1.143, 7.784], [-4.003, -4.666, 7.781], [-6.013, -8.121, 7.794], [-2.036, -1.149, 7.795], [-2.019, -8.096, 7.799], [-5.991, -3.471, 8.574], [-2.007, -3.481, 8.58], [0.009, -6.946, 8.591], [-0.019, -0.016, 8.634], [-2.035, -10.407, 8.652], [-4.026, -6.96, 8.682], [-5.981, -3.471, 11.035], [-0.001, -6.905, 11.037], [-2.004, -3.491, 11.038], [-6.006, -10.426, 11.107], [-2.095, -10.412, 11.134], [-4.054, -6.966, 11.178], [-0.031, -9.248, 11.859], [-2.004, -5.824, 12.002], [0.04, -2.328, 11.987], [-3.958, -2.288, 12.05], [-6.054, -5.772, 12.064], [-4.071, -9.263, 12.142], [-1.137, -3.913, 13.834], [-5.843, -3.34, 13.946], [-0.038, -8.856, 14.292], [-2.966, -1.379, 14.523], [-5.295, -9.321, 14.551], [-1.793, -6.737, 14.614], [-6.615, -6.359, 14.823], [0.067, -1.776, 15.559], [-2.494, -9.496, 15.673], [-3.502, -4.324, 15.696], [-4.234, -7.141, 16.645], [-5.172, -1.927, 16.707], [-0.457, -4.671, 16.701], [0.433, -9.844, 16.767], [-2.254, -2.241, 17.674], [-1.269, -7.446, 17.76], [-4.818, -9.994, 17.777], [-5.754, -4.811, 17.82], [-7.466, -2.437, 18.789], [-6.487, -7.641, 18.82], [-2.912, -5.041, 18.765], [-1.942, -10.28, 18.791], [-4.61, -2.679, 19.852], [-3.598, -7.884, 19.814], [-0.1, -5.285, 19.874], [-1.108, -0.081, 19.89], [-1.764, -2.911, 20.876], [-0.771, -8.131, 20.924], [-5.285, -5.518, 20.898], [-6.287, -0.306, 20.9], [-6.97, -3.158, 21.99], [-5.959, -8.364, 21.948], [-2.44, -5.758, 21.92], [-3.441, -0.537, 21.906], [-4.076, -3.399, 22.974], [-3.091, -8.605, 23.012], [0.369, -6.004, 23.036], [-0.603, -0.755, 23.011]]}, "structure_relaxed_in_r2scan": {"lattice_angstrom": [[-8.027, 0.0, 0.0], [2.007, -10.427, 0.0], [-2.504, 2.902, 41.838]], "species": ["In", "In", "In", "In", "Mg", "Mg", "Mg", "Mg", "In", "In", "In", "In", "Mg", "Mg", "Mg", "Ge", "Mg", "Mg", "Ge", "Ge", "Ge", "Ge", "Ge", "Ge", "Ge", "Ge", "Ge", "Ge", "Ge", "Ge", "Ge", "Ge", "Ge", "Ge", "Ge", "Ge", "Ge", "Ge", "Ge", "Ge", "Ge", "Ge", "Ge", "Ge", "Ge", "Ge", "Ge", "Ge", "Ge", "Ge", "Ge", "Ge", "Ge", "Ge", "Ge", "Ge", "Ge", "Ge", "Ge", "Ge", "Ge", "Ge", "Ge", "Ge", "Ge", "Ge", "Ge", "Ge", "Ge", "Ge", "Ge", "Ge", "Ge", "Ge", "Ge", "Ge", "Ge", "Ge", "Ge", "Ge", "Ge", "Ge", "Ge", "Ge", "Ge", "Ge", "Ge", "Ge", "Ge", "Ge", "Ge", "Ge", "Ge", "Ge", "Ge", "Ge", "Ge", "Ge", "Ge", "Ge", "Ge", "Ge", "Ge", "Ge", "Ge", "Ge", "Ge", "Ge", "Ge", "Ge", "Ge", "Ge", "Ge", "Ge", "Mg", "Mg", "Ge", "Mg", "Mg", "Mg", "In", "In", "In", "In", "Mg", "Mg", "Mg", "Mg", "In", "In", "In", "In", "Mg", "Mg", "Mg", "Mg", "In", "In", "In", "In", "Mg", "Mg", "Mg", "Mg", "In", "In", "In", "In", "Mg", "Mg", "Mg", "Mg"], "cartesian_positions_angstrom": [[-2.298, -9.14, -17.848], [-3.205, -3.935, -17.788], [-6.764, -6.467, -17.798], [-7.803, -1.25, -17.653], [-0.446, -4.063, -16.766], [0.434, -9.239, -16.681], [-4.869, -1.559, -16.682], [-3.8, -6.757, -16.64], [-4.532, -9.57, -15.704], [-5.557, -4.373, -15.688], [-2.046, -1.7, -15.545], [-1.442, -7.52, -14.788], [-6.229, -7.141, -14.557], [-2.762, -4.59, -14.532], [-7.083, -2.107, -14.443], [0.01, -5.016, -14.283], [-2.157, -10.584, -13.896], [1.116, -9.966, -13.776], [-3.958, -4.633, -12.107], [-1.974, -8.119, -12.034], [-6.077, -1.176, -12.015], [-2.038, -1.149, -11.94], [-6.024, -8.067, -11.964], [0.019, -4.642, -11.834], [-3.976, -6.929, -11.168], [-5.938, -3.487, -11.128], [-2.025, -3.471, -11.085], [-4.047, 0.007, -11.028], [-6.02, -10.399, -11.02], [-0.005, -6.983, -11.032], [-4.003, -6.94, -8.673], [-5.998, -3.492, -8.648], [-1.994, -3.458, -8.618], [0.002, 0.009, -8.568], [-4.044, -0.003, -8.562], [-0.011, -6.951, -8.584], [-6.011, -5.8, -7.802], [0.024, -2.324, -7.799], [-2.017, -5.78, -7.794], [-4.024, -9.232, -7.783], [-4.012, -2.331, -7.789], [-0.014, -9.267, -7.784], [0.0, -2.317, -5.325], [0.0, -9.268, -5.325], [-4.013, -2.317, -5.325], [-4.013, -9.268, -5.325], [-6.02, -5.793, -5.325], [-2.007, -5.793, -5.325], [-6.02, -1.158, -4.506], [-6.02, -8.11, -4.506], [-2.007, -1.158, -4.506], [-2.007, -8.11, -4.506], [-4.013, -4.634, -4.506], [0.0, -4.634, -4.506], [-6.02, -1.158, -2.048], [-6.02, -8.11, -2.048], [-2.007, -1.158, -2.048], [-2.007, -8.11, -2.048], [-4.013, -4.634, -2.048], [0.0, -4.634, -2.048], [-4.013, 0.0, -1.229], [-4.013, -6.951, -1.229], [0.0, 0.0, -1.229], [0.0, -6.951, -1.229], [-2.007, -3.476, -1.229], [-6.02, -3.476, -1.229], [-4.013, 0.0, 1.229], [-4.013, -6.951, 1.229], [0.0, 0.0, 1.229], [0.0, -6.951, 1.229], [-2.007, -3.476, 1.229], [-6.02, -3.476, 1.229], [0.0, -9.268, 2.048], [-2.007, -5.793, 2.048], [-4.013, -9.268, 2.048], [-6.02, -5.793, 2.048], [0.0, -2.317, 2.048], [-4.013, -2.317, 2.048], [0.0, -9.268, 4.506], [-2.007, -5.793, 4.506], [-4.013, -9.268, 4.506], [-6.02, -5.793, 4.506], [0.0, -2.317, 4.506], [-4.013, -2.317, 4.506], [-6.02, -8.11, 5.325], [0.0, -4.634, 5.325], [-2.007, -8.11, 5.325], [-4.013, -4.634, 5.325], [-6.02, -1.158, 5.325], [-2.007, -1.158, 5.325], [0.013, -4.636, 7.784], [-6.022, -1.144, 7.789], [-4.003, -4.671, 7.783], [-6.011, -8.122, 7.794], [-2.031, -1.151, 7.799], [-2.016, -8.102, 7.802], [-5.989, -3.473, 8.56], [-2.01, -3.484, 8.567], [0.011, -6.951, 8.584], [-0.014, -0.017, 8.618], [-2.03, -10.41, 8.648], [-4.025, -6.963, 8.674], [-5.986, -3.484, 11.024], [0.004, -6.918, 11.031], [-2.008, -3.504, 11.02], [-6.003, -10.432, 11.086], [-2.091, -10.415, 11.128], [-4.052, -6.972, 11.169], [-0.022, -9.26, 11.833], [-2.003, -5.834, 11.965], [0.031, -2.329, 11.936], [-3.958, -2.3, 12.013], [-6.055, -5.782, 12.032], [-4.07, -9.27, 12.108], [-1.118, -3.931, 13.775], [-5.89, -3.294, 13.892], [-0.018, -8.882, 14.282], [-2.96, -1.369, 14.441], [-5.283, -9.319, 14.527], [-1.8, -6.756, 14.556], [-6.592, -6.372, 14.781], [0.022, -1.774, 15.563], [-2.488, -9.532, 15.674], [-3.511, -4.331, 15.688], [-4.238, -7.149, 16.63], [-5.176, -1.918, 16.679], [-0.456, -4.666, 16.679], [0.421, -9.841, 16.762], [-2.25, -2.231, 17.652], [-1.283, -7.442, 17.791], [-4.842, -9.975, 17.776], [-5.751, -4.774, 17.832], [-7.465, -2.413, 18.774], [-6.495, -7.642, 18.824], [-2.917, -5.027, 18.774], [-1.956, -10.3, 18.788], [-4.598, -2.664, 19.886], [-3.609, -7.889, 19.829], [-0.092, -5.285, 19.83], [-1.102, -0.07, 19.916], [-1.752, -2.905, 20.886], [-0.776, -8.118, 20.939], [-5.279, -5.509, 20.911], [-6.282, -0.297, 20.912], [-6.946, -3.128, 22.0], [-5.958, -8.355, 21.938], [-2.438, -5.737, 21.994], [-3.434, -0.524, 21.908], [-4.057, -3.375, 22.999], [-3.085, -8.606, 23.054], [0.386, -5.988, 23.048], [-0.575, -0.713, 23.039]]}}, {"contact_face": "(101)", "contact_strains_percent": [-2.4, -4.6], "area_angstrom2": 97.6, "formula": "Ge113In34Mg37", "electron_barrier_eV": 0.62, "hole_barrier_eV": 0.03, "interface_energy_J_per_m2": 0.47, "k_mesh": [4, 4, 1], "largest_force_eV_per_angstrom": 0.039, "relaxation_settled": true, "thickest_mixed_layer_angstrom": 0.9, "contact_atoms": 71, "contact_atoms_over_3.6_angstrom_from_the_semiconductors": 45, "structure_from_the_learned_potential": {"lattice_angstrom": [[-2.007, 10.427, 0.0], [-8.027, -6.951, 0.0], [2.811, -2.667, 42.548]], "species": ["In", "Mg", "In", "In", "Mg", "In", "Mg", "Mg", "Mg", "In", "Mg", "In", "In", "In", "Mg", "In", "Mg", "Mg", "In", "Mg", "In", "Mg", "Mg", "Mg", "Ge", "Ge", "Ge", "Ge", "Ge", "Ge", "Ge", "Ge", "Ge", "Ge", "Ge", "Ge", "Ge", "Ge", "Ge", "Ge", "Ge", "Ge", "Ge", "Ge", "Ge", "Ge", "Ge", "Ge", "Ge", "Ge", "Ge", "Ge", "Ge", "Ge", "Ge", "Ge", "Ge", "Ge", "Ge", "Ge", "Ge", "Ge", "Ge", "Ge", "Ge", "Ge", "Ge", "Ge", "Ge", "Ge", "Ge", "Ge", "Ge", "Ge", "Ge", "Ge", "Ge", "Ge", "Ge", "Ge", "Ge", "Ge", "Ge", "Ge", "Ge", "Ge", "Ge", "Ge", "Ge", "Ge", "Ge", "Ge", "Ge", "Ge", "Ge", "Ge", "Ge", "Ge", "Ge", "Ge", "Ge", "Ge", "Ge", "Ge", "Ge", "Ge", "Ge", "Ge", "Ge", "Ge", "Ge", "Ge", "Ge", "Ge", "Ge", "Ge", "Ge", "Ge", "Ge", "Ge", "Ge", "Ge", "Ge", "Ge", "Ge", "Ge", "Ge", "Ge", "Ge", "Ge", "Ge", "Ge", "Ge", "Ge", "Ge", "Ge", "Mg", "Mg", "Mg", "In", "In", "In", "Mg", "Mg", "Mg", "In", "In", "Ge", "Mg", "In", "Mg", "Mg", "In", "Mg", "In", "In", "In", "Mg", "In", "Mg", "In", "In", "In", "In", "In", "In", "Mg", "Mg", "Mg", "Mg", "Mg", "Mg", "In", "In", "In", "In", "In", "In", "Mg", "Mg", "Mg", "Mg", "Mg", "Mg"], "cartesian_positions_angstrom": [[-9.327, 2.472, -17.352], [-7.354, 0.129, -17.37], [-6.335, 3.033, -17.334], [-8.337, -2.773, -17.272], [-2.345, 6.488, -17.327], [-5.316, -2.149, -17.257], [-4.297, 0.68, -17.268], [-1.293, 1.294, -17.259], [-6.308, -5.044, -17.258], [-3.359, 3.599, -17.168], [-5.294, 5.915, -17.151], [-2.299, -1.644, -17.052], [-6.074, 1.256, -14.799], [-9.106, 0.688, -14.798], [-8.022, 3.554, -14.639], [-4.841, -3.974, -14.636], [-6.977, -1.65, -14.622], [-1.968, 4.743, -14.628], [-3.024, 1.829, -14.595], [-1.01, -0.443, -14.555], [-7.959, -4.534, -14.554], [-4.04, -1.04, -14.331], [-5.002, 4.087, -14.307], [-3.929, 7.064, -14.099], [-8.045, 2.344, -12.12], [-6.016, -1.178, -12.079], [-2.033, -1.187, -12.06], [-2.016, 5.758, -12.061], [-6.018, 5.782, -11.983], [-3.941, 2.338, -11.974], [-8.022, -4.624, -11.859], [-8.028, 0.016, -11.189], [-4.028, -0.006, -11.12], [-6.033, 3.442, -11.116], [-2.014, 10.396, -11.098], [-3.995, 6.937, -11.071], [-6.001, -3.454, -11.048], [-1.991, 3.5, -11.007], [-8.021, 0.008, -8.686], [-4.018, -0.001, -8.636], [-6.016, 3.473, -8.634], [-2.019, 10.412, -8.628], [-6.008, -3.477, -8.596], [-4.005, 6.953, -8.599], [-1.997, 3.485, -8.568], [-6.026, 1.156, -7.8], [-8.032, 4.623, -7.794], [-1.988, 8.103, -7.79], [-2.01, 1.152, -7.787], [-8.012, -2.296, -7.787], [-4.008, -2.312, -7.782], [-4.018, 4.632, -7.78], [-8.027, -2.317, -5.325], [-2.007, 8.11, -5.325], [-6.02, 1.158, -5.325], [-8.027, 4.634, -5.325], [-2.007, 1.158, -5.325], [-4.013, 4.634, -5.325], [-4.013, -2.317, -5.325], [-6.02, -1.158, -4.506], [-8.027, 2.317, -4.506], [-4.013, 2.317, -4.506], [-6.02, 5.793, -4.506], [-8.027, -4.634, -4.506], [-2.007, 5.793, -4.506], [-2.007, -1.158, -4.506], [-6.02, -1.158, -2.048], [-8.027, 2.317, -2.048], [-4.013, 2.317, -2.048], [-6.02, 5.793, -2.048], [-8.027, -4.634, -2.048], [-2.007, 5.793, -2.048], [-2.007, -1.158, -2.048], [-4.013, 0.0, -1.229], [-6.02, 3.476, -1.229], [-2.007, 3.476, -1.229], [-4.013, 6.951, -1.229], [-6.02, -3.476, -1.229], [-8.027, 0.0, -1.229], [-2.007, 10.427, -1.229], [-4.013, 0.0, 1.229], [-6.02, 3.476, 1.229], [-2.007, 3.476, 1.229], [-4.013, 6.951, 1.229], [-6.02, -3.476, 1.229], [-8.027, 0.0, 1.229], [0.0, 0.0, 1.229], [-2.007, 1.158, 2.048], [-4.013, 4.634, 2.048], [-8.027, -2.317, 2.048], [-2.007, 8.11, 2.048], [-4.013, -2.317, 2.048], [-6.02, 1.158, 2.048], [-8.027, 4.634, 2.048], [-2.007, 1.158, 4.506], [-4.013, 4.634, 4.506], [-8.027, -2.317, 4.506], [-2.007, 8.11, 4.506], [-4.013, -2.317, 4.506], [-6.02, 1.158, 4.506], [-8.027, 4.634, 4.506], [-8.027, -4.634, 5.325], [-2.007, 5.793, 5.325], [-6.02, -1.158, 5.325], [-8.027, 2.317, 5.325], [-2.007, -1.158, 5.325], [-4.013, 2.317, 5.325], [-6.02, 5.793, 5.325], [-2.021, 5.777, 7.781], [-4.01, 2.314, 7.785], [-8.025, 2.317, 7.784], [-6.02, -1.179, 7.788], [-2.004, -1.148, 7.787], [-6.042, 5.801, 7.79], [-8.02, -4.62, 7.795], [-8.034, -0.015, 8.578], [-4.025, 6.953, 8.59], [-6.012, 3.477, 8.607], [-10.025, 3.49, 8.613], [-4.025, -0.002, 8.619], [-2.012, 3.465, 8.646], [-6.026, -3.474, 8.696], [-8.056, -0.049, 11.023], [-4.028, 6.937, 11.043], [-6.026, 3.46, 11.075], [-10.017, 3.504, 11.074], [-3.988, 0.013, 11.095], [-2.03, 3.468, 11.128], [-6.038, -3.479, 11.199], [-2.009, 8.109, 11.86], [-6.079, 1.118, 11.943], [-3.986, -2.306, 12.002], [-4.039, 4.641, 12.035], [-8.0, 4.612, 12.052], [-1.993, 1.148, 12.064], [-8.073, -2.317, 12.071], [-6.0, 4.784, 14.249], [-4.926, -0.608, 14.301], [-2.965, 5.259, 14.538], [-1.901, 8.157, 14.564], [-6.882, 1.756, 14.576], [-0.798, 2.947, 14.638], [-1.87, 0.072, 14.615], [-7.89, -1.197, 14.605], [-8.879, 4.191, 14.617], [-5.02, 7.596, 14.637], [-3.896, 2.355, 14.716], [-5.914, -3.361, 15.113], [-5.583, 2.955, 17.246], [-6.54, 0.067, 17.197], [-3.556, 8.676, 17.253], [-8.591, 2.333, 17.263], [-1.542, 6.381, 17.233], [-2.538, 3.499, 17.291], [-4.561, 5.78, 17.259], [-3.549, 0.595, 17.273], [-7.57, 5.21, 17.277], [-4.556, -2.261, 17.3], [-0.562, 1.165, 17.346], [-7.558, -2.858, 17.363], [-7.214, 3.4, 19.97], [-6.219, -1.796, 19.946], [-2.197, 9.764, 19.954], [-1.202, 4.572, 19.996], [-3.197, -1.225, 19.935], [-4.2, 4.002, 19.944], [-8.215, 0.511, 19.925], [-7.211, -4.716, 19.951], [-3.195, 6.883, 19.958], [-2.207, 1.672, 19.975], [-6.212, 6.305, 19.912], [-5.209, 1.106, 19.917], [-6.871, 1.625, 22.596], [-5.873, -3.611, 22.558], [-1.848, 7.96, 22.659], [-0.856, 2.764, 22.609], [-4.864, 7.39, 22.593], [-3.858, 2.203, 22.621], [-7.882, -1.272, 22.627], [-8.892, 3.922, 22.643], [-2.846, 5.087, 22.698], [-1.845, -0.141, 22.618], [-5.866, 4.512, 22.606], [-4.86, -0.699, 22.552]]}, "structure_relaxed_in_r2scan": {"lattice_angstrom": [[-2.007, 10.427, 0.0], [-8.027, -6.951, 0.0], [2.791, -2.736, 42.565]], "species": ["In", "Mg", "In", "In", "Mg", "In", "Mg", "Mg", "Mg", "In", "Mg", "In", "In", "In", "Mg", "In", "Mg", "Mg", "In", "Mg", "In", "Mg", "Mg", "Mg", "Ge", "Ge", "Ge", "Ge", "Ge", "Ge", "Ge", "Ge", "Ge", "Ge", "Ge", "Ge", "Ge", "Ge", "Ge", "Ge", "Ge", "Ge", "Ge", "Ge", "Ge", "Ge", "Ge", "Ge", "Ge", "Ge", "Ge", "Ge", "Ge", "Ge", "Ge", "Ge", "Ge", "Ge", "Ge", "Ge", "Ge", "Ge", "Ge", "Ge", "Ge", "Ge", "Ge", "Ge", "Ge", "Ge", "Ge", "Ge", "Ge", "Ge", "Ge", "Ge", "Ge", "Ge", "Ge", "Ge", "Ge", "Ge", "Ge", "Ge", "Ge", "Ge", "Ge", "Ge", "Ge", "Ge", "Ge", "Ge", "Ge", "Ge", "Ge", "Ge", "Ge", "Ge", "Ge", "Ge", "Ge", "Ge", "Ge", "Ge", "Ge", "Ge", "Ge", "Ge", "Ge", "Ge", "Ge", "Ge", "Ge", "Ge", "Ge", "Ge", "Ge", "Ge", "Ge", "Ge", "Ge", "Ge", "Ge", "Ge", "Ge", "Ge", "Ge", "Ge", "Ge", "Ge", "Ge", "Ge", "Ge", "Ge", "Ge", "Ge", "Mg", "Mg", "Mg", "In", "In", "In", "Mg", "Mg", "Mg", "In", "In", "Ge", "Mg", "In", "Mg", "Mg", "In", "Mg", "In", "In", "In", "Mg", "In", "Mg", "In", "In", "In", "In", "In", "In", "Mg", "Mg", "Mg", "Mg", "Mg", "Mg", "In", "In", "In", "In", "In", "In", "Mg", "Mg", "Mg", "Mg", "Mg", "Mg"], "cartesian_positions_angstrom": [[-9.295, 2.49, -17.322], [-7.319, 0.153, -17.406], [-6.316, 3.064, -17.321], [-8.293, -2.756, -17.257], [-2.315, 6.512, -17.303], [-5.288, -2.128, -17.283], [-4.273, 0.708, -17.28], [-1.278, 1.306, -17.23], [-6.288, -5.031, -17.25], [-3.336, 3.618, -17.147], [-5.259, 5.941, -17.098], [-2.286, -1.614, -17.017], [-6.043, 1.262, -14.833], [-9.055, 0.714, -14.763], [-7.991, 3.571, -14.587], [-4.817, -3.971, -14.596], [-6.938, -1.636, -14.586], [-1.938, 4.748, -14.599], [-3.015, 1.835, -14.549], [-1.004, -0.415, -14.497], [-7.94, -4.52, -14.529], [-4.022, -1.02, -14.229], [-4.986, 4.085, -14.281], [-3.899, 7.088, -14.142], [-8.083, 2.313, -12.069], [-6.055, -1.184, -12.025], [-2.057, -1.202, -12.018], [-2.064, 5.72, -12.022], [-6.074, 5.779, -11.936], [-3.969, 2.302, -11.93], [-8.047, -4.634, -11.832], [-8.071, -0.015, -11.169], [-4.057, -0.03, -11.092], [-6.055, 3.423, -11.125], [-2.037, 10.392, -11.091], [-4.03, 6.915, -11.069], [-6.04, -3.462, -11.028], [-2.017, 3.47, -10.998], [-8.04, 0.003, -8.673], [-4.025, -0.009, -8.616], [-6.022, 3.466, -8.63], [-2.026, 10.41, -8.614], [-6.027, -3.479, -8.58], [-4.02, 6.946, -8.595], [-2.006, 3.473, -8.558], [-6.034, 1.148, -7.805], [-8.035, 4.619, -7.8], [-2.002, 8.098, -7.793], [-2.015, 1.146, -7.786], [-8.025, -2.301, -7.786], [-4.018, -2.323, -7.784], [-4.022, 4.626, -7.787], [-8.027, -2.317, -5.325], [-2.007, 8.11, -5.325], [-6.02, 1.158, -5.325], [-8.027, 4.634, -5.325], [-2.007, 1.158, -5.325], [-4.013, 4.634, -5.325], [-4.013, -2.317, -5.325], [-6.02, -1.158, -4.506], [-8.027, 2.317, -4.506], [-4.013, 2.317, -4.506], [-6.02, 5.793, -4.506], [-8.027, -4.634, -4.506], [-2.007, 5.793, -4.506], [-2.007, -1.158, -4.506], [-6.02, -1.158, -2.048], [-8.027, 2.317, -2.048], [-4.013, 2.317, -2.048], [-6.02, 5.793, -2.048], [-8.027, -4.634, -2.048], [-2.007, 5.793, -2.048], [-2.007, -1.158, -2.048], [-4.013, 0.0, -1.229], [-6.02, 3.476, -1.229], [-2.007, 3.476, -1.229], [-4.013, 6.951, -1.229], [-6.02, -3.476, -1.229], [-8.027, 0.0, -1.229], [-2.007, 10.427, -1.229], [-4.013, 0.0, 1.229], [-6.02, 3.476, 1.229], [-2.007, 3.476, 1.229], [-4.013, 6.951, 1.229], [-6.02, -3.476, 1.229], [-8.027, 0.0, 1.229], [0.0, 0.0, 1.229], [-2.007, 1.158, 2.048], [-4.013, 4.634, 2.048], [-8.027, -2.317, 2.048], [-2.007, 8.11, 2.048], [-4.013, -2.317, 2.048], [-6.02, 1.158, 2.048], [-8.027, 4.634, 2.048], [-2.007, 1.158, 4.506], [-4.013, 4.634, 4.506], [-8.027, -2.317, 4.506], [-2.007, 8.11, 4.506], [-4.013, -2.317, 4.506], [-6.02, 1.158, 4.506], [-8.027, 4.634, 4.506], [-8.027, -4.634, 5.325], [-2.007, 5.793, 5.325], [-6.02, -1.158, 5.325], [-8.027, 2.317, 5.325], [-2.007, -1.158, 5.325], [-4.013, 2.317, 5.325], [-6.02, 5.793, 5.325], [-2.011, 5.78, 7.782], [-4.006, 2.318, 7.789], [-8.022, 2.323, 7.788], [-6.016, -1.173, 7.794], [-2.005, -1.146, 7.794], [-6.032, 5.804, 7.794], [-8.016, -4.618, 7.799], [-8.025, -0.006, 8.564], [-4.01, 6.952, 8.574], [-6.006, 3.48, 8.597], [-10.025, 3.489, 8.604], [-4.021, 0.004, 8.619], [-2.003, 3.465, 8.629], [-6.016, -3.472, 8.679], [-8.038, -0.025, 11.011], [-4.007, 6.942, 11.023], [-6.002, 3.479, 11.061], [-9.996, 3.502, 11.075], [-3.978, 0.023, 11.111], [-2.002, 3.487, 11.103], [-6.022, -3.47, 11.181], [-1.994, 8.108, 11.828], [-6.066, 1.146, 11.915], [-3.956, -2.312, 11.958], [-4.003, 4.648, 11.988], [-7.975, 4.621, 12.014], [-1.963, 1.173, 12.019], [-8.047, -2.293, 12.025], [-6.002, 4.798, 14.171], [-4.946, -0.583, 14.271], [-2.995, 5.29, 14.5], [-1.899, 8.201, 14.53], [-6.885, 1.774, 14.54], [-0.818, 2.96, 14.593], [-1.881, 0.061, 14.568], [-7.895, -1.187, 14.568], [-8.872, 4.206, 14.57], [-5.08, 7.626, 14.603], [-3.911, 2.382, 14.717], [-5.959, -3.329, 15.103], [-5.594, 2.945, 17.231], [-6.537, 0.067, 17.142], [-3.564, 8.674, 17.211], [-8.586, 2.328, 17.229], [-1.568, 6.389, 17.202], [-2.559, 3.493, 17.297], [-4.57, 5.762, 17.247], [-3.532, 0.584, 17.236], [-7.574, 5.211, 17.246], [-4.57, -2.265, 17.29], [-0.574, 1.156, 17.299], [-7.573, -2.851, 17.369], [-7.217, 3.364, 20.0], [-6.22, -1.802, 19.95], [-2.194, 9.752, 19.952], [-1.202, 4.568, 19.998], [-3.2, -1.228, 19.906], [-4.209, 3.986, 19.942], [-8.213, 0.497, 19.91], [-7.209, -4.735, 19.953], [-3.197, 6.867, 19.952], [-2.208, 1.663, 19.97], [-6.217, 6.281, 19.918], [-5.212, 1.091, 19.908], [-6.88, 1.601, 22.607], [-5.881, -3.638, 22.564], [-1.84, 7.943, 22.665], [-0.848, 2.74, 22.638], [-4.852, 7.377, 22.561], [-3.859, 2.191, 22.657], [-7.883, -1.29, 22.654], [-8.881, 3.898, 22.668], [-2.843, 5.067, 22.708], [-1.841, -0.157, 22.629], [-5.865, 4.493, 22.605], [-4.863, -0.71, 22.57]]}}, {"contact_face": "(101)", "contact_strains_percent": [-2.4, -4.6], "area_angstrom2": 97.6, "formula": "Ge112In34Mg38", "electron_barrier_eV": 0.59, "hole_barrier_eV": 0.06, "interface_energy_J_per_m2": 0.46, "k_mesh": [4, 4, 1], "largest_force_eV_per_angstrom": 0.038, "relaxation_settled": true, "thickest_mixed_layer_angstrom": 0.0, "contact_atoms": 72, "contact_atoms_over_3.6_angstrom_from_the_semiconductors": 48, "structure_from_the_learned_potential": {"lattice_angstrom": [[-2.007, 10.427, 0.0], [-8.027, -6.951, 0.0], [-1.361, -5.583, 42.527]], "species": ["Mg", "In", "Mg", "In", "In", "Mg", "In", "Mg", "Mg", "In", "Mg", "In", "In", "In", "Mg", "Mg", "In", "In", "Mg", "Mg", "In", "Mg", "Mg", "Mg", "Ge", "Ge", "Ge", "Ge", "Ge", "Ge", "Ge", "Ge", "Ge", "Ge", "Ge", "Ge", "Ge", "Ge", "Ge", "Ge", "Ge", "Ge", "Ge", "Ge", "Ge", "Ge", "Ge", "Ge", "Ge", "Ge", "Ge", "Ge", "Ge", "Ge", "Ge", "Ge", "Ge", "Ge", "Ge", "Ge", "Ge", "Ge", "Ge", "Ge", "Ge", "Ge", "Ge", "Ge", "Ge", "Ge", "Ge", "Ge", "Ge", "Ge", "Ge", "Ge", "Ge", "Ge", "Ge", "Ge", "Ge", "Ge", "Ge", "Ge", "Ge", "Ge", "Ge", "Ge", "Ge", "Ge", "Ge", "Ge", "Ge", "Ge", "Ge", "Ge", "Ge", "Ge", "Ge", "Ge", "Ge", "Ge", "Ge", "Ge", "Ge", "Ge", "Ge", "Ge", "Ge", "Ge", "Ge", "Ge", "Ge", "Ge", "Ge", "Ge", "Ge", "Ge", "Ge", "Ge", "Ge", "Ge", "Ge", "Ge", "Ge", "Ge", "Ge", "Ge", "Ge", "Ge", "Ge", "Ge", "Ge", "Ge", "Ge", "Ge", "Mg", "Mg", "Mg", "Mg", "Mg", "In", "In", "Mg", "In", "In", "Mg", "In", "Mg", "In", "Mg", "In", "In", "Mg", "Mg", "Mg", "In", "In", "In", "Mg", "In", "In", "In", "In", "In", "In", "Mg", "Mg", "Mg", "Mg", "Mg", "Mg", "In", "In", "In", "In", "In", "In", "Mg", "Mg", "Mg", "Mg", "Mg", "Mg"], "cartesian_positions_angstrom": [[-7.793, -4.106, -17.382], [-4.749, -3.52, -17.332], [-1.806, 5.176, -17.288], [-6.751, -1.183, -17.281], [-0.776, -0.042, -17.252], [-3.761, -0.601, -17.267], [-8.754, 1.128, -17.238], [-7.781, 4.007, -17.272], [-3.758, 7.501, -17.235], [-2.797, 2.311, -17.209], [-5.819, 1.711, -17.125], [-4.822, 4.559, -17.016], [-8.122, -2.438, -14.843], [-6.137, -4.733, -14.74], [-1.092, 1.678, -14.628], [-5.156, -1.802, -14.625], [-4.165, 1.2, -14.632], [-2.088, 6.847, -14.617], [-5.129, 6.363, -14.59], [-9.143, 2.781, -14.593], [-2.16, -1.188, -14.548], [-7.148, 0.444, -14.299], [-3.044, 4.044, -14.334], [-6.151, 3.484, -14.151], [-8.017, -4.701, -12.123], [-5.984, -1.14, -12.08], [-7.975, 2.296, -12.084], [-5.997, 5.78, -12.058], [-4.011, 2.332, -12.01], [-2.06, 5.849, -11.984], [-2.007, -1.172, -11.857], [-6.028, -3.484, -11.193], [-1.957, 3.476, -11.155], [-8.006, -0.016, -11.127], [-9.988, 3.457, -11.101], [-6.018, 3.485, -11.076], [-4.024, 0.012, -11.053], [-4.045, 6.939, -11.009], [-6.022, -3.477, -8.687], [-1.996, 3.474, -8.656], [-8.014, -0.008, -8.639], [-10.002, 3.464, -8.627], [-6.017, 3.476, -8.598], [-4.004, 0.01, -8.595], [-4.019, 6.948, -8.565], [-8.017, -2.326, -7.802], [-1.981, 1.158, -7.796], [-8.021, 4.65, -7.789], [-4.032, -2.318, -7.786], [-1.991, 8.103, -7.786], [-3.998, 4.622, -7.782], [-6.018, 1.155, -7.781], [-8.027, -2.317, -5.325], [-2.007, 8.11, -5.325], [-6.02, 1.158, -5.325], [-8.027, 4.634, -5.325], [-2.007, 1.158, -5.325], [-4.013, 4.634, -5.325], [-4.013, -2.317, -5.325], [-6.02, -1.158, -4.506], [-8.027, 2.317, -4.506], [-4.013, 2.317, -4.506], [-6.02, 5.793, -4.506], [-8.027, -4.634, -4.506], [-2.007, 5.793, -4.506], [-2.007, -1.158, -4.506], [-6.02, -1.158, -2.048], [-8.027, 2.317, -2.048], [-4.013, 2.317, -2.048], [-6.02, 5.793, -2.048], [-8.027, -4.634, -2.048], [-2.007, 5.793, -2.048], [-2.007, -1.158, -2.048], [-4.013, 0.0, -1.229], [-6.02, 3.476, -1.229], [-2.007, 3.476, -1.229], [-4.013, 6.951, -1.229], [-6.02, -3.476, -1.229], [-8.027, 0.0, -1.229], [-2.007, 10.427, -1.229], [-4.013, 0.0, 1.229], [-6.02, 3.476, 1.229], [-2.007, 3.476, 1.229], [-4.013, 6.951, 1.229], [-6.02, -3.476, 1.229], [-8.027, 0.0, 1.229], [0.0, 0.0, 1.229], [-2.007, 1.158, 2.048], [-4.013, 4.634, 2.048], [-8.027, -2.317, 2.048], [-2.007, 8.11, 2.048], [-4.013, -2.317, 2.048], [-6.02, 1.158, 2.048], [-8.027, 4.634, 2.048], [-2.007, 1.158, 4.506], [-4.013, 4.634, 4.506], [-8.027, -2.317, 4.506], [-2.007, 8.11, 4.506], [-4.013, -2.317, 4.506], [-6.02, 1.158, 4.506], [-8.027, 4.634, 4.506], [-8.027, -4.634, 5.325], [-2.007, 5.793, 5.325], [-6.02, -1.158, 5.325], [-8.027, 2.317, 5.325], [-2.007, -1.158, 5.325], [-4.013, 2.317, 5.325], [-6.02, 5.793, 5.325], [-6.01, -1.158, 7.776], [-2.015, 5.789, 7.785], [-2.02, -1.168, 7.79], [-8.028, 2.324, 7.79], [-6.014, 5.782, 7.792], [-4.023, 2.309, 7.793], [-8.042, -4.647, 7.795], [-8.022, -0.005, 8.588], [-6.022, -3.475, 8.588], [-2.024, 3.477, 8.625], [-2.023, 10.405, 8.629], [-4.02, -0.006, 8.65], [-4.015, 6.945, 8.645], [-6.02, 3.472, 8.657], [-6.005, -3.46, 11.047], [-8.032, 0.014, 11.055], [-0.069, -0.023, 11.098], [-2.029, 3.474, 11.097], [-4.019, -0.002, 11.134], [-4.007, 6.953, 11.136], [-6.041, 3.493, 11.156], [-8.11, 4.664, 11.914], [-8.013, -2.318, 11.954], [-6.042, 1.15, 12.057], [-2.047, 1.174, 12.047], [-4.008, -2.32, 12.074], [-1.968, 8.071, 12.075], [-4.023, 4.65, 12.105], [-7.565, -0.202, 14.197], [-2.636, 6.178, 14.338], [-5.569, -2.552, 14.501], [-3.541, 3.207, 14.504], [-5.604, 5.482, 14.532], [-6.564, -5.443, 14.576], [-8.597, -3.017, 14.603], [-9.61, 2.096, 14.638], [-6.585, 2.617, 14.701], [-2.581, -2.004, 14.699], [-1.555, 0.95, 14.671], [-4.584, 0.321, 14.767], [-8.972, -1.388, 17.126], [-3.938, 4.989, 17.091], [-6.986, -3.717, 17.217], [-7.962, 1.448, 17.244], [-3.977, -3.13, 17.266], [-6.97, 4.406, 17.289], [-2.94, 7.838, 17.296], [-4.95, 2.087, 17.317], [-7.958, -6.632, 17.299], [-1.967, 2.635, 17.296], [-5.972, -0.833, 17.318], [-2.944, -0.262, 17.38], [-1.333, -0.884, 19.981], [-5.367, -4.35, 19.941], [-3.342, 1.432, 19.982], [-7.376, -2.045, 19.926], [-5.34, 3.768, 19.9], [-9.363, 0.275, 19.934], [-4.366, -1.466, 19.986], [-8.362, -4.931, 19.95], [-6.354, 0.864, 19.965], [-2.349, 4.345, 19.87], [-8.351, 3.177, 19.939], [-4.363, 6.642, 19.886], [-2.734, -2.09, 22.576], [-6.737, -5.542, 22.611], [-4.75, 0.229, 22.657], [-0.726, 3.712, 22.6], [-6.724, 2.566, 22.594], [-2.728, 6.018, 22.549], [-5.755, -2.655, 22.676], [-1.724, 0.818, 22.629], [-7.735, -0.349, 22.606], [-3.73, 3.135, 22.597], [-1.71, 8.936, 22.583], [-5.739, 5.461, 22.596]]}, "structure_relaxed_in_r2scan": {"lattice_angstrom": [[-2.007, 10.427, 0.0], [-8.027, -6.951, 0.0], [-1.407, -5.572, 42.561]], "species": ["Mg", "In", "Mg", "In", "In", "Mg", "In", "Mg", "Mg", "In", "Mg", "In", "In", "In", "Mg", "Mg", "In", "In", "Mg", "Mg", "In", "Mg", "Mg", "Mg", "Ge", "Ge", "Ge", "Ge", "Ge", "Ge", "Ge", "Ge", "Ge", "Ge", "Ge", "Ge", "Ge", "Ge", "Ge", "Ge", "Ge", "Ge", "Ge", "Ge", "Ge", "Ge", "Ge", "Ge", "Ge", "Ge", "Ge", "Ge", "Ge", "Ge", "Ge", "Ge", "Ge", "Ge", "Ge", "Ge", "Ge", "Ge", "Ge", "Ge", "Ge", "Ge", "Ge", "Ge", "Ge", "Ge", "Ge", "Ge", "Ge", "Ge", "Ge", "Ge", "Ge", "Ge", "Ge", "Ge", "Ge", "Ge", "Ge", "Ge", "Ge", "Ge", "Ge", "Ge", "Ge", "Ge", "Ge", "Ge", "Ge", "Ge", "Ge", "Ge", "Ge", "Ge", "Ge", "Ge", "Ge", "Ge", "Ge", "Ge", "Ge", "Ge", "Ge", "Ge", "Ge", "Ge", "Ge", "Ge", "Ge", "Ge", "Ge", "Ge", "Ge", "Ge", "Ge", "Ge", "Ge", "Ge", "Ge", "Ge", "Ge", "Ge", "Ge", "Ge", "Ge", "Ge", "Ge", "Ge", "Ge", "Ge", "Ge", "Ge", "Mg", "Mg", "Mg", "Mg", "Mg", "In", "In", "Mg", "In", "In", "Mg", "In", "Mg", "In", "Mg", "In", "In", "Mg", "Mg", "Mg", "In", "In", "In", "Mg", "In", "In", "In", "In", "In", "In", "Mg", "Mg", "Mg", "Mg", "Mg", "Mg", "In", "In", "In", "In", "In", "In", "Mg", "Mg", "Mg", "Mg", "Mg", "Mg"], "cartesian_positions_angstrom": [[-7.785, -4.114, -17.398], [-4.726, -3.531, -17.324], [-1.803, 5.168, -17.302], [-6.747, -1.192, -17.297], [-0.764, -0.046, -17.204], [-3.759, -0.608, -17.257], [-8.744, 1.126, -17.238], [-7.778, 4.001, -17.284], [-3.75, 7.496, -17.228], [-2.809, 2.308, -17.178], [-5.823, 1.7, -17.083], [-4.823, 4.554, -17.0], [-8.139, -2.444, -14.869], [-6.149, -4.71, -14.754], [-1.11, 1.679, -14.587], [-5.182, -1.798, -14.584], [-4.185, 1.201, -14.592], [-2.092, 6.827, -14.566], [-5.125, 6.377, -14.549], [-9.155, 2.768, -14.551], [-2.188, -1.184, -14.511], [-7.162, 0.424, -14.206], [-3.047, 4.045, -14.296], [-6.172, 3.5, -14.093], [-8.036, -4.69, -12.085], [-5.981, -1.143, -12.025], [-7.988, 2.31, -12.027], [-5.977, 5.776, -12.004], [-4.013, 2.31, -11.954], [-2.048, 5.867, -11.934], [-2.004, -1.168, -11.826], [-6.024, -3.497, -11.186], [-1.965, 3.486, -11.146], [-7.997, -0.01, -11.097], [-10.0, 3.47, -11.078], [-6.012, 3.476, -11.05], [-4.016, -0.006, -11.031], [-4.032, 6.945, -10.996], [-6.027, -3.479, -8.683], [-2.009, 3.484, -8.646], [-8.017, 0.0, -8.62], [-10.012, 3.468, -8.61], [-6.024, 3.476, -8.58], [-4.009, 0.01, -8.579], [-4.026, 6.956, -8.554], [-8.019, -2.324, -7.812], [-1.989, 1.163, -7.8], [-8.025, 4.65, -7.792], [-4.037, -2.318, -7.79], [-1.996, 8.105, -7.787], [-4.006, 4.628, -7.787], [-6.018, 1.156, -7.781], [-8.027, -2.317, -5.325], [-2.007, 8.11, -5.325], [-6.02, 1.158, -5.325], [-8.027, 4.634, -5.325], [-2.007, 1.158, -5.325], [-4.013, 4.634, -5.325], [-4.013, -2.317, -5.325], [-6.02, -1.158, -4.506], [-8.027, 2.317, -4.506], [-4.013, 2.317, -4.506], [-6.02, 5.793, -4.506], [-8.027, -4.634, -4.506], [-2.007, 5.793, -4.506], [-2.007, -1.158, -4.506], [-6.02, -1.158, -2.048], [-8.027, 2.317, -2.048], [-4.013, 2.317, -2.048], [-6.02, 5.793, -2.048], [-8.027, -4.634, -2.048], [-2.007, 5.793, -2.048], [-2.007, -1.158, -2.048], [-4.013, 0.0, -1.229], [-6.02, 3.476, -1.229], [-2.007, 3.476, -1.229], [-4.013, 6.951, -1.229], [-6.02, -3.476, -1.229], [-8.027, 0.0, -1.229], [-2.007, 10.427, -1.229], [-4.013, 0.0, 1.229], [-6.02, 3.476, 1.229], [-2.007, 3.476, 1.229], [-4.013, 6.951, 1.229], [-6.02, -3.476, 1.229], [-8.027, 0.0, 1.229], [0.0, 0.0, 1.229], [-2.007, 1.158, 2.048], [-4.013, 4.634, 2.048], [-8.027, -2.317, 2.048], [-2.007, 8.11, 2.048], [-4.013, -2.317, 2.048], [-6.02, 1.158, 2.048], [-8.027, 4.634, 2.048], [-2.007, 1.158, 4.506], [-4.013, 4.634, 4.506], [-8.027, -2.317, 4.506], [-2.007, 8.11, 4.506], [-4.013, -2.317, 4.506], [-6.02, 1.158, 4.506], [-8.027, 4.634, 4.506], [-8.027, -4.634, 5.325], [-2.007, 5.793, 5.325], [-6.02, -1.158, 5.325], [-8.027, 2.317, 5.325], [-2.007, -1.158, 5.325], [-4.013, 2.317, 5.325], [-6.02, 5.793, 5.325], [-5.999, -1.161, 7.779], [-2.006, 5.782, 7.791], [-2.01, -1.168, 7.793], [-8.02, 2.318, 7.795], [-6.005, 5.784, 7.799], [-4.02, 2.306, 7.795], [-8.032, -4.65, 7.8], [-8.005, -0.016, 8.571], [-6.009, -3.478, 8.58], [-2.016, 3.464, 8.607], [-2.008, 10.4, 8.616], [-4.008, -0.009, 8.633], [-3.997, 6.944, 8.633], [-6.015, 3.469, 8.638], [-5.999, -3.48, 11.045], [-8.022, -0.013, 11.038], [-0.054, -0.033, 11.084], [-2.033, 3.445, 11.071], [-4.0, -0.011, 11.113], [-3.989, 6.949, 11.119], [-6.036, 3.482, 11.133], [-8.091, 4.643, 11.887], [-8.02, -2.353, 11.897], [-6.018, 1.14, 11.995], [-2.024, 1.153, 12.021], [-3.99, -2.338, 12.026], [-1.937, 8.061, 12.034], [-4.017, 4.639, 12.047], [-7.567, -0.183, 14.128], [-2.637, 6.181, 14.296], [-5.565, -2.531, 14.474], [-3.556, 3.219, 14.459], [-5.606, 5.506, 14.444], [-6.552, -5.397, 14.555], [-8.58, -2.997, 14.557], [-9.605, 2.108, 14.595], [-6.581, 2.635, 14.67], [-2.583, -1.985, 14.673], [-1.558, 0.968, 14.646], [-4.595, 0.319, 14.728], [-8.979, -1.368, 17.066], [-3.939, 4.995, 17.037], [-6.991, -3.704, 17.199], [-7.949, 1.471, 17.251], [-3.981, -3.116, 17.19], [-6.955, 4.423, 17.268], [-2.946, 7.852, 17.281], [-4.946, 2.089, 17.312], [-7.936, -6.623, 17.293], [-1.974, 2.647, 17.305], [-5.997, -0.824, 17.267], [-2.948, -0.256, 17.367], [-1.341, -0.877, 19.989], [-5.373, -4.323, 19.956], [-3.34, 1.434, 19.996], [-7.393, -2.03, 19.893], [-5.348, 3.787, 19.926], [-9.392, 0.288, 19.925], [-4.385, -1.463, 19.966], [-8.367, -4.924, 19.97], [-6.367, 0.872, 19.963], [-2.355, 4.35, 19.86], [-8.358, 3.192, 19.948], [-4.377, 6.644, 19.846], [-2.753, -2.102, 22.559], [-6.743, -5.54, 22.617], [-4.754, 0.229, 22.654], [-0.733, 3.731, 22.599], [-6.742, 2.563, 22.634], [-2.764, 6.018, 22.56], [-5.768, -2.652, 22.736], [-1.734, 0.822, 22.629], [-7.749, -0.345, 22.63], [-3.738, 3.141, 22.603], [-1.729, 8.931, 22.583], [-5.754, 5.462, 22.622]]}}, {"contact_face": "(111)", "contact_strains_percent": [-2.3, -4.7], "area_angstrom2": 83.7, "formula": "Ge88In24Mg30", "electron_barrier_eV": 0.59, "hole_barrier_eV": 0.06, "interface_energy_J_per_m2": 0.49, "k_mesh": [4, 4, 1], "largest_force_eV_per_angstrom": 0.044, "relaxation_settled": true, "thickest_mixed_layer_angstrom": 0.5, "contact_atoms": 54, "contact_atoms_over_3.6_angstrom_from_the_semiconductors": 35, "structure_from_the_learned_potential": {"lattice_angstrom": [[-8.027, 0.0, 0.0], [2.007, -10.427, 0.0], [-0.71, -4.688, 38.869]], "species": ["In", "In", "In", "In", "Mg", "Mg", "Mg", "Mg", "In", "In", "In", "In", "Mg", "Mg", "Mg", "Ge", "Ge", "Ge", "Mg", "Mg", "Ge", "Ge", "Ge", "Ge", "Ge", "Ge", "Ge", "Ge", "Ge", "Ge", "Ge", "Ge", "Ge", "Ge", "Ge", "Ge", "Ge", "Ge", "Ge", "Ge", "Ge", "Ge", "Ge", "Ge", "Ge", "Ge", "Ge", "Ge", "Ge", "Ge", "Ge", "Ge", "Ge", "Ge", "Ge", "Ge", "Ge", "Ge", "Ge", "Ge", "Ge", "Ge", "Ge", "Ge", "Ge", "Ge", "Ge", "Ge", "Ge", "Ge", "Ge", "Ge", "Ge", "Ge", "Ge", "Ge", "Ge", "Ge", "Ge", "Ge", "Ge", "Ge", "Ge", "Ge", "Ge", "Ge", "Ge", "Ge", "Ge", "Ge", "Ge", "Ge", "Ge", "Ge", "Ge", "Ge", "Ge", "Ge", "Ge", "Ge", "Ge", "Ge", "Ge", "Ge", "Mg", "Mg", "Ge", "Mg", "Mg", "Mg", "In", "In", "In", "In", "Mg", "Mg", "Mg", "Mg", "In", "In", "In", "In", "Mg", "Mg", "Mg", "Mg", "In", "In", "In", "In", "Mg", "Mg", "Mg", "Mg", "In", "In", "In", "In", "Mg", "Mg", "Mg", "Mg"], "cartesian_positions_angstrom": [[-0.917, -3.938, -15.1], [0.22, -9.32, -14.82], [-5.38, -1.357, -14.815], [-4.026, -6.513, -14.723], [1.25, -6.748, -13.85], [-0.172, -1.164, -13.842], [-2.5, -8.853, -13.708], [-3.661, -3.73, -13.527], [-6.873, -3.811, -13.021], [-1.396, -5.869, -12.828], [-2.974, -0.892, -12.67], [-4.814, -8.219, -11.748], [-6.016, -1.091, -11.693], [-0.07, -8.282, -11.321], [-1.214, -2.882, -11.319], [-0.442, -0.062, -11.176], [-2.345, -9.566, -11.014], [-5.101, -3.501, -10.97], [-6.461, -5.825, -10.747], [-3.163, -5.351, -10.672], [0.012, -6.968, -8.772], [-1.977, -3.512, -8.782], [-4.081, -7.016, -8.749], [-0.052, -0.066, -8.689], [-2.041, -10.378, -8.653], [-5.955, -3.502, -8.595], [-2.009, -5.838, -7.83], [-3.938, -2.31, -7.81], [-0.0, -2.373, -7.803], [-0.002, -9.258, -7.791], [-4.071, -9.295, -7.795], [-6.018, -5.841, -7.749], [0.0, -2.317, -5.325], [0.0, -9.268, -5.325], [-4.013, -2.317, -5.325], [-4.013, -9.268, -5.325], [-6.02, -5.793, -5.325], [-2.007, -5.793, -5.325], [-6.02, -1.158, -4.506], [-6.02, -8.11, -4.506], [-2.007, -1.158, -4.506], [-2.007, -8.11, -4.506], [-4.013, -4.634, -4.506], [0.0, -4.634, -4.506], [-6.02, -1.158, -2.048], [-6.02, -8.11, -2.048], [-2.007, -1.158, -2.048], [-2.007, -8.11, -2.048], [-4.013, -4.634, -2.048], [0.0, -4.634, -2.048], [-4.013, 0.0, -1.229], [-4.013, -6.951, -1.229], [0.0, 0.0, -1.229], [0.0, -6.951, -1.229], [-2.007, -3.476, -1.229], [-6.02, -3.476, -1.229], [-4.013, 0.0, 1.229], [-4.013, -6.951, 1.229], [0.0, 0.0, 1.229], [0.0, -6.951, 1.229], [-2.007, -3.476, 1.229], [-6.02, -3.476, 1.229], [0.0, -9.268, 2.048], [-2.007, -5.793, 2.048], [-4.013, -9.268, 2.048], [-6.02, -5.793, 2.048], [0.0, -2.317, 2.048], [-4.013, -2.317, 2.048], [0.0, -9.268, 4.506], [-2.007, -5.793, 4.506], [-4.013, -9.268, 4.506], [-6.02, -5.793, 4.506], [0.0, -2.317, 4.506], [-4.013, -2.317, 4.506], [-6.02, -8.11, 5.325], [0.0, -4.634, 5.325], [-2.007, -8.11, 5.325], [-4.013, -4.634, 5.325], [-6.02, -1.158, 5.325], [-2.007, -1.158, 5.325], [-6.016, -1.159, 7.787], [-2.011, -8.122, 7.786], [-6.01, -8.087, 7.784], [-2.027, -1.16, 7.788], [-4.005, -4.631, 7.793], [-0.013, -4.641, 7.796], [-8.036, 0.011, 8.556], [-6.025, -3.477, 8.611], [-0.011, -6.971, 8.616], [-3.996, -6.943, 8.639], [-2.009, -3.469, 8.651], [-4.022, -0.0, 8.664], [1.975, -10.414, 11.004], [-6.073, -3.441, 11.081], [-0.079, -6.981, 11.082], [-3.989, -6.927, 11.118], [-2.051, -3.505, 11.135], [-4.063, -0.012, 11.163], [-6.068, -5.798, 11.849], [-4.066, -9.242, 12.015], [-0.053, -2.307, 12.029], [0.002, -9.302, 12.059], [-4.055, -2.35, 12.074], [-2.006, -5.788, 12.109], [-7.369, -0.432, 13.842], [-2.604, -1.031, 14.057], [-6.144, -6.07, 14.296], [-5.358, -3.07, 14.449], [-0.928, -5.696, 14.562], [-4.335, -8.148, 14.567], [0.478, -8.546, 14.859], [-0.382, -2.738, 15.421], [-3.747, -5.386, 15.677], [-4.898, -0.179, 15.727], [-2.015, -7.799, 16.641], [-3.14, -2.573, 16.726], [-6.703, -5.048, 16.738], [-5.788, -10.262, 16.737], [-6.061, -2.274, 17.669], [-4.993, -7.456, 17.731], [-1.447, -4.927, 17.778], [-0.517, -10.139, 17.773], [-0.81, -2.078, 18.775], [0.228, -7.274, 18.786], [-3.347, -9.892, 18.758], [-4.344, -4.631, 18.812], [-3.655, -1.831, 19.854], [-2.679, -7.032, 19.784], [-6.175, -9.632, 19.83], [-7.178, -4.402, 19.917], [-6.469, -1.586, 20.901], [-5.51, -6.774, 20.901], [-0.982, -9.398, 20.845], [-2.001, -4.186, 20.943], [-1.26, -1.328, 21.886], [-0.316, -6.529, 21.9], [-3.874, -9.18, 21.833], [-4.854, -3.925, 22.004], [-4.035, -1.105, 22.982], [-3.269, -6.327, 22.986], [1.391, -8.966, 23.024], [0.345, -3.572, 23.151]]}, "structure_relaxed_in_r2scan": {"lattice_angstrom": [[-8.027, 0.0, 0.0], [2.007, -10.427, 0.0], [-0.789, -4.752, 38.887]], "species": ["In", "In", "In", "In", "Mg", "Mg", "Mg", "Mg", "In", "In", "In", "In", "Mg", "Mg", "Mg", "Ge", "Ge", "Ge", "Mg", "Mg", "Ge", "Ge", "Ge", "Ge", "Ge", "Ge", "Ge", "Ge", "Ge", "Ge", "Ge", "Ge", "Ge", "Ge", "Ge", "Ge", "Ge", "Ge", "Ge", "Ge", "Ge", "Ge", "Ge", "Ge", "Ge", "Ge", "Ge", "Ge", "Ge", "Ge", "Ge", "Ge", "Ge", "Ge", "Ge", "Ge", "Ge", "Ge", "Ge", "Ge", "Ge", "Ge", "Ge", "Ge", "Ge", "Ge", "Ge", "Ge", "Ge", "Ge", "Ge", "Ge", "Ge", "Ge", "Ge", "Ge", "Ge", "Ge", "Ge", "Ge", "Ge", "Ge", "Ge", "Ge", "Ge", "Ge", "Ge", "Ge", "Ge", "Ge", "Ge", "Ge", "Ge", "Ge", "Ge", "Ge", "Ge", "Ge", "Ge", "Ge", "Ge", "Ge", "Ge", "Ge", "Mg", "Mg", "Ge", "Mg", "Mg", "Mg", "In", "In", "In", "In", "Mg", "Mg", "Mg", "Mg", "In", "In", "In", "In", "Mg", "Mg", "Mg", "Mg", "In", "In", "In", "In", "Mg", "Mg", "Mg", "Mg", "In", "In", "In", "In", "Mg", "Mg", "Mg", "Mg"], "cartesian_positions_angstrom": [[-0.847, -3.911, -15.085], [0.248, -9.308, -14.85], [-5.348, -1.319, -14.786], [-4.033, -6.502, -14.775], [1.263, -6.754, -13.819], [-0.14, -1.133, -13.813], [-2.475, -8.815, -13.677], [-3.655, -3.696, -13.488], [-6.837, -3.792, -13.018], [-1.428, -5.877, -12.859], [-2.955, -0.89, -12.647], [-4.837, -8.253, -11.708], [-6.028, -1.114, -11.597], [-0.081, -8.274, -11.282], [-1.209, -2.927, -11.312], [-0.466, -0.078, -11.173], [-2.358, -9.57, -11.014], [-5.09, -3.515, -10.946], [-6.423, -5.847, -10.706], [-3.145, -5.365, -10.635], [-0.001, -6.975, -8.751], [-1.99, -3.515, -8.763], [-4.086, -7.028, -8.734], [-0.076, -0.08, -8.675], [-2.049, -10.382, -8.637], [-5.975, -3.502, -8.58], [-2.019, -5.837, -7.819], [-3.953, -2.318, -7.81], [-0.017, -2.378, -7.8], [-0.01, -9.262, -7.787], [-4.089, -9.307, -7.798], [-6.029, -5.842, -7.75], [0.0, -2.317, -5.325], [0.0, -9.268, -5.325], [-4.013, -2.317, -5.325], [-4.013, -9.268, -5.325], [-6.02, -5.793, -5.325], [-2.007, -5.793, -5.325], [-6.02, -1.158, -4.506], [-6.02, -8.11, -4.506], [-2.007, -1.158, -4.506], [-2.007, -8.11, -4.506], [-4.013, -4.634, -4.506], [0.0, -4.634, -4.506], [-6.02, -1.158, -2.048], [-6.02, -8.11, -2.048], [-2.007, -1.158, -2.048], [-2.007, -8.11, -2.048], [-4.013, -4.634, -2.048], [0.0, -4.634, -2.048], [-4.013, 0.0, -1.229], [-4.013, -6.951, -1.229], [0.0, 0.0, -1.229], [0.0, -6.951, -1.229], [-2.007, -3.476, -1.229], [-6.02, -3.476, -1.229], [-4.013, 0.0, 1.229], [-4.013, -6.951, 1.229], [0.0, 0.0, 1.229], [0.0, -6.951, 1.229], [-2.007, -3.476, 1.229], [-6.02, -3.476, 1.229], [0.0, -9.268, 2.048], [-2.007, -5.793, 2.048], [-4.013, -9.268, 2.048], [-6.02, -5.793, 2.048], [0.0, -2.317, 2.048], [-4.013, -2.317, 2.048], [0.0, -9.268, 4.506], [-2.007, -5.793, 4.506], [-4.013, -9.268, 4.506], [-6.02, -5.793, 4.506], [0.0, -2.317, 4.506], [-4.013, -2.317, 4.506], [-6.02, -8.11, 5.325], [0.0, -4.634, 5.325], [-2.007, -8.11, 5.325], [-4.013, -4.634, 5.325], [-6.02, -1.158, 5.325], [-2.007, -1.158, 5.325], [-6.006, -1.148, 7.79], [-2.008, -8.117, 7.79], [-6.005, -8.083, 7.786], [-2.021, -1.155, 7.794], [-3.993, -4.625, 7.796], [-0.003, -4.634, 7.796], [-8.031, 0.016, 8.541], [-6.015, -3.468, 8.588], [-0.006, -6.961, 8.597], [-3.991, -6.936, 8.629], [-1.993, -3.46, 8.64], [-4.013, 0.011, 8.661], [1.983, -10.394, 10.985], [-6.048, -3.446, 11.053], [-0.069, -6.964, 11.057], [-3.979, -6.912, 11.107], [-2.019, -3.49, 11.118], [-4.054, -0.0, 11.154], [-6.062, -5.792, 11.822], [-4.06, -9.225, 11.98], [-0.011, -2.291, 11.961], [0.007, -9.268, 12.009], [-4.033, -2.35, 12.006], [-1.988, -5.772, 12.065], [-7.377, -0.432, 13.799], [-2.575, -1.09, 13.984], [-6.149, -6.032, 14.274], [-5.382, -3.08, 14.354], [-0.914, -5.715, 14.53], [-4.359, -8.148, 14.524], [0.462, -8.554, 14.796], [-0.367, -2.689, 15.535], [-3.745, -5.37, 15.63], [-4.873, -0.185, 15.701], [-2.019, -7.812, 16.609], [-3.184, -2.587, 16.712], [-6.681, -5.023, 16.734], [-5.806, -10.224, 16.723], [-6.054, -2.248, 17.688], [-4.98, -7.455, 17.73], [-1.442, -4.93, 17.732], [-0.526, -10.159, 17.781], [-0.833, -2.091, 18.761], [0.231, -7.285, 18.762], [-3.35, -9.882, 18.743], [-4.352, -4.631, 18.81], [-3.683, -1.833, 19.848], [-2.689, -7.021, 19.779], [-6.18, -9.638, 19.83], [-7.21, -4.415, 19.946], [-6.486, -1.601, 20.91], [-5.533, -6.792, 20.923], [-0.996, -9.406, 20.875], [-2.04, -4.191, 20.954], [-1.286, -1.355, 21.878], [-0.341, -6.537, 21.872], [-3.898, -9.189, 21.897], [-4.894, -3.952, 22.01], [-4.061, -1.138, 22.98], [-3.288, -6.358, 23.014], [1.346, -8.968, 23.039], [0.303, -3.628, 23.153]]}}], "notes_on_the_results": {"notes": ["at hole barriers under 0.02 eV the Fermi level is inside r²SCAN's own valence band, whose holes may hold the barrier up", "the search could add or remove atoms at the chemical potentials given, as if from a reservoir, and the interface energy includes what that gained; had the two crystals been their only source, with pure elements left over, the same cells would give 0.53 J/m², or less if those elements reacted in turn"]}, "run_times": ["structure search with the learned potential PET-MAD, 6 runs (142 to 212 atoms): 394 to 919 s each on 16 vCPUs (AMD EPYC, Intel Xeon).", "r²SCAN relaxation in our DFT code, 2 runs (142 to 152 atoms): 163 to 177 s each on 16 vCPUs (AMD EPYC).", "r²SCAN single point in our DFT code (152 atoms): 680 s on 60 vCPUs (AMD EPYC).", "r²SCAN relaxation in our DFT code, 2 runs (184 atoms): 148 to 156 s each on 60 vCPUs (AMD EPYC).", "r²SCAN single point in our DFT code, 3 runs (142 to 184 atoms): 203 to 267 s each on 60 vCPUs (AMD EPYC)."]}